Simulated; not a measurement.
{"formula": "BaSr3Sn2", "space_group": "Pmc2_1", "property": "Seebeck coefficient against doping and temperature", "of": {"carriers": "electrons"}, "method": {"name": "Boltzmann equation at a constant relaxation time, on HSE06's bands with spin–orbit coupling, as our own script fitted them to its levels and r²SCAN's", "program": "The DFT code and BoltzTraP2 26.3.1", "known_error": "In our tests on 16 doped crystals with gaps under 1 eV in r²SCAN, it missed 66 measured coefficients by 20 μV/K in the median, and nine in ten by under 70."}, "notes": ["BoltzTraP2 interpolated the bands from 156 k-points that symmetry leaves distinct, and misses further points near the edges by about 5 meV.", "The undoped values hang on the gap, and the coefficient above all on the assumption that electrons and holes have the same relaxation time. At 300 K they hold only for a perfect crystal, since a real one's defects can outnumber so few carriers. At 300 K the coefficient can be tens of μV/K off, since the sums count no state over 18 kT from the Fermi level.", "Each mass is that of one parabolic band with as many electrons and the same conductivity or Seebeck coefficient. Those are of the electrons alone, and count the undoped crystal's own among them.", "The values without an axis are for grains of all orientations side by side.", "While one sign of carrier conducts, the coefficient depends on how the relaxation time changes with energy, and not on its length. The second set of values has scattering in proportion to the density of states, which in doped crystals missed measurements by more, nearly always falling short, and sometimes had the wrong sign.", "Doping only moves the Fermi level in the static crystal's bands, which is crude at 10²¹ per cm³. Phonon drag and polarons are left out, and whether the crystal can be so doped or so heated isn't calculated."], "caution": "Some of these results are doubtful; see the notes after them.", "structure": {"cell": {"a": 5.43, "b": 10.134, "c": 8.721}, "sites": [["Ba", "2a", 0, 0.07, 0], ["Sr", "2a", 0, 0.3279, 0.3704], ["Sr", "2b", 0.5, 0.178, 0.6709], ["Sr", "2b", 0.5, 0.4281, 0.0436], ["Sn", "2a", 0, 0.358, 0.7614], ["Sn", "2b", 0.5, 0.147, 0.2781]], "relaxed_in": "r²SCAN", "starting_structure": "a calculated one from the Alexandria database"}, "values": {"net_doping_per_cm3": [1e+18, 1e+19, 1e+20, 1e+21], "seebeck_coefficient_microvolt_per_K": {"300 K": [-321, -144, -51, -36], "600 K": [-414, -239, -114, -66], "900 K": [-267, -308, -176, -89]}, "seebeck_coefficient_with_scattering_by_density_of_states_microvolt_per_K": {"300 K": [-262, -94, 13, -10], "600 K": [-349, -164, -12, 13], "900 K": [-302, -218, -53, 28]}, "seebeck_coefficient_by_axis_microvolt_per_K": {"a": {"300 K": [-320, -143, -47, -33], "600 K": [-414, -234, -104, -58], "900 K": [-299, -301, -162, -76]}, "b": {"300 K": [-325, -150, -66, -30], "600 K": [-437, -256, -133, -67], "900 K": [-385, -340, -196, -101]}, "c": {"300 K": [-319, -143, -56, -47], "600 K": [-395, -247, -137, -82], "900 K": [-103, -307, -208, -108]}}, "conductivity_over_relaxation_time_1e18_per_ohm_m_s": {"300 K": [0.13, 1.2, 8.5, 36], "600 K": [0.11, 1.0, 7.4, 34], "900 K": [0.29, 0.83, 6.1, 31]}, "conductivity_over_relaxation_time_by_axis_1e18_per_ohm_m_s": {"a": {"300 K": [0.28, 2.6, 17, 60], "600 K": [0.23, 2.1, 15, 57], "900 K": [0.55, 1.6, 12, 52]}, "b": {"300 K": [0.053, 0.5, 4.2, 20], "600 K": [0.048, 0.45, 3.7, 19], "900 K": [0.12, 0.39, 3.1, 18]}, "c": {"300 K": [0.064, 0.6, 4.2, 29], "600 K": [0.056, 0.51, 3.9, 27], "900 K": [0.19, 0.45, 3.5, 24]}}, "undoped_seebeck_coefficient_microvolt_per_K": {"300 K": -403, "600 K": -263, "900 K": -225}, "undoped_seebeck_coefficient_with_scattering_by_density_of_states_microvolt_per_K": {"300 K": -865, "600 K": -459, "900 K": -310}, "undoped_seebeck_coefficient_by_axis_microvolt_per_K": {"a": {"300 K": -672, "600 K": -361, "900 K": -270}, "b": {"300 K": -829, "600 K": -497, "900 K": -375}, "c": {"300 K": 300, "600 K": 85, "900 K": -26}}, "undoped_conductivity_over_relaxation_time_1e18_per_ohm_m_s": {"300 K": 4.3e-05, "600 K": 0.024, "900 K": 0.26}, "undoped_conductivity_over_relaxation_time_by_axis_1e18_per_ohm_m_s": {"a": {"300 K": 7.8e-05, "600 K": 0.046, "900 K": 0.48}, "b": {"300 K": 1.4e-05, "600 K": 0.0085, "900 K": 0.1}, "c": {"300 K": 3.8e-05, "600 K": 0.019, "900 K": 0.19}}, "undoped_carriers_of_each_sign_per_cm3": {"300 K": 230000000000000.0, "600 K": 1.7e+17, "900 K": 2.5e+18}, "fermi_level_above_the_conduction_band_bottom_eV": {"300 K": [-0.03, 0.05, 0.23, 0.45], "600 K": [-0.12, 0.01, 0.19, 0.44], "900 K": [-0.17, -0.07, 0.13, 0.41]}, "conductivity_mass_in_electron_masses": {"300 K": [0.21, 0.23, 0.33, 0.78], "600 K": [0.26, 0.27, 0.38, 0.82], "900 K": [0.35, 0.36, 0.46, 0.89]}, "seebeck_mass_in_electron_masses": {"300 K": [0.26, 0.27, 0.37, 1.2], "600 K": [0.3, 0.31, 0.46, 1.1], "900 K": [0.41, 0.42, 0.56, 1.0]}, "highest_power_factor_over_relaxation_time_1e10_W_per_m_K2_s": {"300 K": 5.2, "600 K": 16, "900 K": 27}, "doping_at_that_power_factor_per_cm3": {"300 K": 6e+20, "600 K": 7e+20, "900 K": 6e+20}, "seebeck_coefficient_at_that_power_factor_microvolt_per_K": {"300 K": -45, "600 K": -78, "900 K": -109}, "with_a_coefficient_of_at_least_100_microvolt_per_K": {"highest_power_factor_over_relaxation_time_1e10_W_per_m_K2_s": {"300 K": 2.5, "600 K": 12}, "doping_at_that_power_factor_per_cm3": {"300 K": 1e+19, "600 K": 2e+20}, "seebeck_coefficient_at_that_power_factor_microvolt_per_K": {"300 K": -134, "600 K": -100}}, "gap_of_these_bands_eV": 0.55}, "ground_state": {"method": "r²SCAN", "program": "dft", "energy_above_hull_meV_per_atom": 4, "magnetic_order": "none"}, "notes_on_the_results": {"notes": ["The bands are r²SCAN's, corrected by a fit to HSE06's own levels at 48 k-points. Near the edges the fit misses a point that is left out of it by about 11 meV, on average.", "The bands have a gap of 0.55 eV, against a gap of 0.43 eV in r²SCAN with spin–orbit coupling. HSE06 was made self-consistent on a thin k-mesh, which can widen a narrow gap by about 0.05 eV.", "Within 0.3 eV of their bottom, the conduction bands have minima at Γ (one valley) and at the zone-boundary point k = (0.5, 0.5, 0) (one valley, 0.25 eV higher). Here k is in the reciprocal axes of the conventional cell. Near the valence band's top the fit misses one of HSE06's own levels by 25 meV. Valleys with a barrier of under 15 meV between them count as one.", "The undoped crystal's own electrons and holes change the coefficient by 10 μV/K or more up to 10¹⁸ per cm³ at 600 K and up to 10¹⁹ at 900 K, and the second set's often at heavier doping and lower temperature too. Those values hang on the gap, and on giving electrons and holes the same relaxation time.", "The highest power factor is sought among the dopings of 10¹⁷ to 10²¹ per cm³ that give the coefficient the carriers' own sign, and leave the Fermi level within 0.5 eV of the gap. At 300 and 600 K its coefficient is under 100 μV/K in size, so the carriers' own conduction of heat would leave a poor thermoelectric.", "The remaining notes are on the crystal's structure and ground state.", "In r²SCAN, a gap as narrow as this crystal's is often half the real one, or less."]}, "run_times": {"this_property": ["r²SCAN+SOC single point with band energies, 8 runs (12 atoms, 54 k-points): from 27 s (bands at 6 k-points) to 78 s (bands at 54 k-points) on 16 vCPUs (AMD EPYC), summing to 6.4 min.", "Gaussian-process model of a hybrid's correction to the bands, 4 runs: 2 to 3 s each on 4 vCPUs (AMD EPYC), summing to 9 s.", "HSE06+SOC single point with band energies, 4 runs (12 atoms, 12 k-points, light settings): from 1.8 min (bands at 12 k-points) to 2.6 min (bands at 9 k-points) on 32 vCPUs (AMD EPYC), summing to 9.1 min.", "BoltzTraP2, band interpolation and Boltzmann transport (12 atoms, 34 bands, 156 irreducible k-points): 10 s on 4 vCPUs (AMD EPYC).", "BoltzTraP2, band interpolation and search for valleys (12 atoms, 34 bands, 156 irreducible k-points): 5 s on 4 vCPUs (AMD EPYC).", "Together these used 6.6 vCPU-hours."]}}